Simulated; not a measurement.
{"formula": "LaGa(PO4)2", "space_group": "P-3", "property": "elastic stiffness", "method": {"name": "r²SCAN, from the stresses under strains of about 1% with the atoms relaxed, at 0 K", "program": "dft", "known_error": "In our tests of r²SCAN on semiconductors and insulators without moments, the bulk modulus was typically 6% from the measured one (167 crystals), and the shear modulus 4%, mostly too high (57)."}, "notes": ["The constants are the independent ones, in Voigt's notation, with x along a and y in the plane of a and b.", "The first three moduli are a polycrystal's, as Hill's means of Reuss's and Voigt's bounds, and they give the sound speeds and the Debye temperature. The hydrostatic bulk modulus is a single crystal's, in the limit of zero pressure. The minimum conductivity is Cahill's estimate of what vibrations alone would carry in the same solid fully disordered, at high temperature, and isn't the crystal's.", "An elastically stable crystal can still have unstable vibrations.", "The remaining notes are on the crystal's structure and ground state.", "The gap in r²SCAN is typically 20 to 30% too narrow, by our tests."], "structure": {"cell": {"a": 4.87, "c": 6.907}, "sites": [["La", "1a", 0, 0, 0], ["Ga", "1b", 0, 0, 0.5], ["P", "2d", "1/3", "2/3", 0.255], ["O", "2d", "1/3", "2/3", 0.0326], ["O", "6g", 0.0729, 0.3366, 0.3197]], "relaxed_in": "r²SCAN", "starting_structure": "a calculated one from the Alexandria database"}, "values": {"bulk_modulus_GPa": 74.7, "shear_modulus_GPa": 58.5, "young_modulus_GPa": 139, "poisson_ratio": 0.19, "elastically_stable": true, "elastic_constants_GPa": {"C11": 132, "C12": 9.5, "C13": 59.7, "C33": 196, "C44": 65.4, "C14": 9.6, "C15": 2.0}, "density_g_per_cm3": 4.67, "hydrostatic_bulk_modulus_GPa": 69.7, "bulk_modulus_bounds_GPa": [69.7, 79.6], "shear_modulus_bounds_GPa": [56.6, 60.4], "universal_anisotropy_index": 0.47, "bulk_over_shear_modulus": 1.28, "young_moduli_along_x_y_z_GPa": [111, 111, 145], "linear_compressibilities_along_x_y_z_per_TPa": [6.64, 6.64, 1.06], "longitudinal_sound_speed_km_per_s": 5.72, "transverse_sound_speed_km_per_s": 3.54, "mean_sound_speed_km_per_s": 3.9, "debye_temperature_K": 510, "minimum_lattice_thermal_conductivity_W_per_m_K": 1.4}, "ground_state": {"method": "r²SCAN", "program": "dft", "energy_above_hull_meV_per_atom": 40, "magnetic_order": "none"}, "run_times": {"this_property": ["r²SCAN relaxation in a fixed cell for the elastic constants, 5 runs (12 atoms, 144 k-points): from 5 s (1 step) to 19 s (5 steps) on 16 vCPUs (AMD EPYC), summing to 76 s."]}}